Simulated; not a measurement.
{"material": "amorphous Al₅₃La₂₄Zr₁₇Si₆ oxide", "family": "amorphous high-κ oxides", "design": {"base": "Al", "second": "La", "second_percent": 24, "third": "Si", "third_percent": 6, "fourth": "Zr", "fourth_percent": 17, "nitrogen": 0}, "nominal_atomic_percent": {"Al": 20.27, "La": 9.18, "O": 61.76, "Si": 2.29, "Zr": 6.5}, "method": "One cell of this glass, which learned potentials quenched from the melt and DFT then relaxed. One cell's values scatter about the glass's. Springs kept the hot anions from pairing. So fast a quench leaves more disorder than a real glass has, and the composition may really crystallise or unmix. VASP then calculated the cells in r²SCAN+rVV10 at one k-point, without spin. A cell counts as relaxed if no force is over 0.15 eV/Å. A learned potential proposes how the ions follow a strain or a field, and directions in which it slides are pinned. That can leave one cell's modulus a fifth too high. The moduli are Voigt's averages, an upper bound. Neighbours are counted within 1.32 times the cation's usual distance to its three nearest anions, and their means are over the cations. The mean bond length averages each kind of bond's median. The formation energy is from the elements' crystals and molecules, whose runs had their own cutoff and k-meshes, with no correction. The electrons' responses are plain r²SCAN's. The spectrum is of independent electrons on a finer mesh, with the empty bands raised by HSE06's shift. Tauc's line is fitted where α is 30,000 to 200,000 per cm, and no gap is given where it ends well below the cells' lowest transitions. The index is at 633 nm, from ε∞ in a finite field, with that spectrum's dispersion.", "check_against_measurements": {"summary": "Against measurements on dense films and bulk glasses of oxides and oxynitrides, this method's mean error, and its root-mean-square error in a change, were: density 1% low and 5% (45 cases); Young's modulus 18% low and 21% (29 cases); index 1% high and 3% (34 cases); dielectric constant κ 3% low and 37% (76 cases); Tauc gap 13% low and 23% (31 cases, and 1 with no value). Over amorphous materials of all sorts, they were 1% high and 2% for 50 bond lengths, and 1% high and 13% for 53 coordination numbers. No formation energy or thermal conductivity was compared.", "properties": {"density": {"bar": "met", "least_change_taken_as_resolved": "12%"}, "Young's modulus": {"bar": "missed, with an error in a change of 21% (23% among films), against a bar of 11% and 64% for predicting no change", "least_change_taken_as_resolved": "26%"}, "refractive index": {"bar": "missed, with an error in a change of 4.1% among films, against a bar of 3.5% and 19% for predicting no change", "least_change_taken_as_resolved": "7%"}, "dielectric constant κ": {"bar": "missed, with an error in a change of 37% (45% among films), against a bar of 15% and 90% for predicting no change", "least_change_taken_as_resolved": "57%"}, "Tauc gap": {"bar": "missed, with an error in a change of 23%, against a bar of 9% and 39% for predicting no change", "least_change_taken_as_resolved": "26%"}, "mean bond length": {"bar": "missed, with an error in a change of 2.7% among films, against a bar of 2% and 22% for predicting no change", "least_change_taken_as_resolved": "4%"}, "mean coordination number": {"bar": "missed, with an error in a change of 13% (15% among films), against a bar of 10% and 69% for predicting no change", "least_change_taken_as_resolved": "17%"}}}, "atoms_in_the_cell": {"Al": 19, "La": 9, "O": 60, "Si": 3, "Zr": 6}, "density_g_per_cm3": 4.258, "youngs_modulus_gpa": 96.284, "mean_coordination": 5.243, "mean_bond_length_angstrom": 2.105, "formation_energy_ev_per_atom": -3.418, "bulk_modulus_gpa": 84.331, "shear_modulus_gpa": 36.758, "failures": [], "structure_from_the_learned_potential": {"cubic_cell_side_angstrom": 10.935, "positions_angstrom": {"Al": [[9.773, 9.149, 2.787], [6.204, 10.482, 0.755], [9.663, 10.417, 10.783], [5.535, 1.75, 5.05], [10.601, 2.656, 0.685], [2.82, 8.549, 7.676], [7.307, 9.954, 4.667], [3.94, 1.116, 10.411], [7.453, 5.538, 8.091], [3.243, 3.77, 8.849], [6.482, 2.909, 7.335], [10.882, 0.21, 4.832], [2.931, 0.088, 5.616], [5.489, 8.196, 2.979], [0.325, 3.768, 8.69], [9.53, 4.953, 2.351], [6.054, 8.384, 8.328], [0.772, 6.228, 7.139], [8.444, 3.383, 9.606]], "La": [[2.301, 3.297, 5.263], [7.478, 6.803, 5.098], [3.89, 7.228, 0.107], [0.707, 0.745, 8.052], [7.528, 7.376, 0.555], [8.351, 1.344, 2.522], [5.002, 5.03, 3.015], [10.891, 7.11, 10.561], [9.2, 3.335, 5.747]], "O": [[5.622, 5.721, 0.692], [6.826, 0.662, 4.724], [5.359, 3.294, 1.323], [2.407, 10.088, 7.02], [2.735, 4.443, 3.065], [8.154, 2.702, 7.988], [3.244, 10.096, 4.18], [3.651, 1.282, 1.204], [2.41, 6.898, 7.171], [1.925, 5.938, 0.876], [4.335, 2.682, 9.711], [10.584, 7.446, 6.486], [8.534, 5.271, 6.804], [9.474, 7.623, 3.572], [6.068, 0.812, 1.968], [1.513, 7.469, 4.047], [5.392, 0.104, 10.237], [3.993, 5.27, 9.494], [2.216, 9.199, 0.928], [7.178, 9.694, 8.164], [0.403, 5.507, 8.685], [6.564, 6.902, 7.494], [7.749, 5.028, 9.761], [5.967, 4.444, 8.042], [0.336, 9.837, 10.012], [9.329, 3.345, 1.715], [8.369, 10.067, 3.234], [5.938, 1.346, 7.788], [5.875, 7.882, 9.961], [7.186, 2.469, 10.383], [0.295, 5.212, 2.848], [5.015, 5.823, 5.33], [4.5, 8.187, 7.564], [7.836, 10.56, 0.13], [0.003, 2.829, 7.238], [9.216, 7.882, 9.159], [2.555, 0.195, 9.857], [0.666, 5.044, 5.788], [9.844, 1.522, 4.307], [10.166, 0.962, 0.742], [3.327, 4.211, 7.127], [8.186, 8.964, 5.86], [6.572, 6.771, 2.889], [6.507, 3.129, 5.62], [9.786, 8.967, 1.028], [1.144, 3.387, 1.184], [5.813, 8.975, 1.458], [3.985, 1.455, 5.835], [0.286, 9.953, 3.496], [10.136, 3.257, 9.977], [1.437, 1.05, 5.36], [9.309, 0.007, 8.949], [9.377, 6.035, 0.982], [1.769, 2.938, 9.13], [6.006, 8.828, 4.474], [10.406, 10.488, 6.444], [2.405, 8.501, 9.424], [8.958, 5.068, 4.023], [4.731, 2.416, 3.569], [3.872, 7.593, 2.626]], "Si": [[1.593, 4.744, 1.934], [4.864, 1.907, 2.03], [1.899, 9.754, 10.378]], "Zr": [[10.836, 6.548, 4.533], [7.199, 0.616, 9.088], [9.216, 9.149, 7.542], [5.708, 4.149, 10.397], [2.269, 8.93, 3.036], [4.456, 5.996, 7.156]]}}, "structure_relaxed_by_dft": {"cubic_cell_side_angstrom": 10.936, "positions_angstrom": {"Al": [[9.778, 9.134, 2.788], [6.192, 10.482, 0.751], [9.653, 10.405, 10.779], [5.541, 1.753, 5.051], [10.596, 2.642, 0.68], [2.822, 8.547, 7.686], [7.304, 9.955, 4.666], [3.933, 1.135, 10.413], [7.465, 5.542, 8.09], [3.255, 3.783, 8.848], [6.486, 2.92, 7.328], [10.884, 0.2, 4.844], [2.936, 0.076, 5.629], [5.467, 8.209, 2.994], [0.342, 3.761, 8.694], [9.528, 4.948, 2.347], [6.062, 8.391, 8.329], [0.778, 6.224, 7.138], [8.452, 3.383, 9.607]], "La": [[2.295, 3.274, 5.264], [7.477, 6.799, 5.089], [3.911, 7.241, 0.109], [0.689, 0.741, 8.068], [7.534, 7.401, 0.586], [8.363, 1.326, 2.523], [4.981, 5.05, 3.023], [10.899, 7.102, 10.554], [9.207, 3.343, 5.751]], "O": [[5.625, 5.736, 0.69], [6.834, 0.666, 4.715], [5.398, 3.307, 1.33], [2.408, 10.091, 7.039], [2.727, 4.427, 3.058], [8.162, 2.738, 7.978], [3.244, 10.08, 4.194], [3.652, 1.317, 1.206], [2.412, 6.904, 7.162], [1.918, 5.957, 0.888], [4.348, 2.7, 9.716], [10.592, 7.449, 6.495], [8.542, 5.301, 6.79], [9.472, 7.608, 3.567], [6.074, 0.817, 1.961], [1.51, 7.451, 4.045], [5.383, 0.118, 10.238], [4.004, 5.286, 9.486], [2.201, 9.202, 0.936], [7.178, 9.703, 8.137], [0.42, 5.501, 8.688], [6.562, 6.904, 7.507], [7.753, 5.027, 9.761], [5.975, 4.451, 8.041], [0.326, 9.835, 10.008], [9.319, 3.339, 1.704], [8.362, 10.044, 3.225], [5.958, 1.344, 7.766], [5.901, 7.919, 9.971], [7.187, 2.466, 10.368], [0.286, 5.2, 2.859], [5.037, 5.834, 5.326], [4.501, 8.19, 7.585], [7.826, 10.523, 0.127], [0.005, 2.822, 7.243], [9.218, 7.884, 9.16], [2.548, 0.2, 9.869], [0.662, 5.037, 5.793], [9.844, 1.514, 4.318], [10.153, 0.949, 0.739], [3.33, 4.216, 7.124], [8.193, 8.956, 5.841], [6.565, 6.795, 2.885], [6.516, 3.134, 5.61], [9.79, 8.955, 1.025], [1.132, 3.398, 1.16], [5.768, 8.986, 1.467], [3.986, 1.45, 5.829], [0.279, 9.945, 3.51], [10.146, 3.237, 9.969], [1.439, 1.032, 5.376], [9.298, 0.011, 8.961], [9.389, 6.035, 0.982], [1.789, 2.926, 9.12], [5.993, 8.839, 4.485], [10.402, 10.485, 6.453], [2.396, 8.494, 9.433], [8.932, 5.053, 4.011], [4.746, 2.431, 3.572], [3.862, 7.574, 2.635]], "Si": [[1.582, 4.747, 1.933], [4.878, 1.923, 2.033], [1.892, 9.756, 10.384]], "Zr": [[10.832, 6.544, 4.539], [7.195, 0.614, 9.088], [9.208, 9.147, 7.537], [5.727, 4.157, 10.403], [2.271, 8.92, 3.041], [4.465, 6.009, 7.159]]}}, "run_times": ["melt and quench on the learned potential PET-MAD-S 1.6 (with VASP's single points, to correct its pressure), 6 runs (97 to 102 atoms): 4,045 to 5,597 s each on 4 vCPUs (AMD EPYC).", "r²SCAN+rVV10 relaxation in VASP, 6 runs (97 to 102 atoms): 244 to 620 s each on 16 vCPUs (AMD EPYC, Intel Xeon).", "r²SCAN response to a field in VASP, 4 runs (97 to 102 atoms): 1,437 to 2,165 s each on 16 vCPUs (AMD EPYC, Intel Xeon).", "r²SCAN+rVV10 force constants in VASP, 4 runs (97 to 102 atoms): 767 to 1,115 s each on 16 vCPUs (AMD EPYC).", "r²SCAN+rVV10 elastic constants in VASP, 6 runs (97 to 102 atoms): 707 to 2,250 s each on 16 vCPUs (AMD EPYC, Intel Xeon).", "HSE06 levels in VASP, 4 runs (97 to 102 atoms): 121 to 238 s each on 16 vCPUs (AMD EPYC).", "r²SCAN optical spectrum in VASP, 4 runs (97 to 102 atoms): 516 to 1,656 s each on 16 vCPUs (AMD EPYC, Intel Xeon)."]}